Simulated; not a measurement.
{"formula": "NiAl2O4", "space_group": "Imma", "property": "surface energy and band edges", "of": {"face": "(0 0 1)", "terminations": ["Al2O4, with Ni at 1.07 Å beneath it as cut", "Ni, with 2 O at 0.82 Å beneath it as cut"]}, "method": {"name": "r²SCAN+U (U = 2.4 eV on Ni) on a slab", "program": "dft"}, "notes": ["The cut breaks 12.0 Al–O (1.90 to 1.92 Å) and 6.0 Ni–O (1.95 Å) bonds per nm², for the two new faces together.", "The slab's two sides differ, so its energy and stress are their means, and any pair of numbers is in the order of the terminations.", "With a U, the d or f electrons at a face may have several states, and no other was sought.", "The slab is bare and stoichiometric. A learned potential (PET-OMat) chose its cut.", "The remaining notes are on the crystal's structure and ground state.", "In our tests on oxides of divalent Mn or Ni, the gap in r²SCAN with a U was mostly too narrow, by up to 1.8 eV.", "r²SCAN+U can choose the wrong magnetic order, or give one to a crystal that really has none."], "caution": "Some of these results are doubtful; see the notes after them.", "structure": {"cell": {"a": 5.689, "b": 5.861, "c": 7.936}, "sites": [["Ni", "4e", 0, 0.25, 0.6344], ["Al", "4a", 0, 0, 0], ["Al", "4c", 0.25, 0.25, 0.25], ["O", "8h", 0, 0.0358, 0.2382], ["O", "8i", 0.2214, 0.25, 0.0096]], "relaxed_in": "r²SCAN+U (U = 2.4 eV on Ni)", "starting_structure": "a calculated one from the Materials Project", "slab": {"atoms": 84, "thickness_A": 23.8, "surface_cell": {"a": 5.69, "b": 5.86, "gamma": 90.0}}}, "values": {"mean_surface_energy_J_per_m2": null, "ionisation_energy_eV": null, "electron_affinity_eV": null}, "ground_state": {"method": "r²SCAN+U", "program": "dft", "energy_above_hull_meV_per_atom": 60, "magnetic_order": "antiferromagnetic"}, "notes_on_the_results": {"notes": ["As cut, the slab has an electric field inside, from a polar cut or from charge that passes between its sides, and it wasn't relaxed. Another termination of this face needn't have one. Such a field tilts a slab's levels, and makes its energy depend on its thickness. So its figures are unreliable, and none is given as a value.", "The remaining notes are on the crystal's structure and ground state.", "The crystal's relaxation began in space group Fd-3m with 14 atoms in the primitive cell, and didn't keep that symmetry.", "The crystal lies 60 meV per atom above another structure of this formula, one from OQMD in space group P4_122."], "on_the_method": {"known_error": "None applies, since it gives no value."}}, "run_times": {"this_property": ["The learned potential PET-OMat, first guess at the structure, which DFT may not use (28 atoms): 15 s on 4 vCPUs (Intel Xeon).", "The learned potential PET-OMat, screening and relaxations of candidate slabs, 7 runs: from 7 s (at most 96 atoms) to 10 min (at most 200 atoms, 6 faces) on 16 vCPUs, summing to 25 min.", "r²SCAN+U relaxation in a fixed cell, with its SCF unconverged (84 atoms, 6 k-points, spin-polarised, cell with vacuum): 12 min on 16 vCPUs (AMD EPYC).", "r²SCAN+U relaxation in a fixed cell (84 atoms, 6 k-points, spin-polarised, cell with vacuum, 7 steps): 57 min on 32 vCPUs (AMD EPYC).", "r²SCAN+U relaxation in a fixed cell (140 atoms, 6 k-points, spin-polarised, cell with vacuum, 7 steps): 1.9 h on 16 vCPUs (AMD EPYC).", "r²SCAN+U single point, 7 runs (spin-polarised): from 17 s (28 atoms, 4×4×4 k-mesh) to 55 min (140 atoms, 9 k-points, cell with vacuum) on 16 vCPUs (AMD EPYC), summing to 79 min.", "r²SCAN+U single point (28 atoms, 54 k-points, spin-polarised): 68 s on 4 vCPUs (AMD EPYC).", "r²SCAN+U single point, 5 runs (spin-polarised, cell with vacuum): from 24 min (84 atoms, 100 k-points) to 3.4 h (224 atoms, 8 k-points) on 32 vCPUs, summing to 6.6 h.", "r²SCAN+U single point with band energies (140 atoms, 9 k-points, bands at 20 k-points, spin-polarised, cell with vacuum): 81 min on 16 vCPUs (AMD EPYC).", "r²SCAN+U single point with band energies (28 atoms, 36 k-points, bands at 1 k-point, spin-polarised): 35 s on 4 vCPUs (AMD EPYC).", "r²SCAN+U single point, with its SCF unconverged (84 atoms, 16 k-points, spin-polarised, cell with vacuum): 20 min on 16 vCPUs (Intel Xeon).", "r²SCAN+U single point, with its SCF unconverged, 2 runs (224 atoms, spin-polarised, cell with vacuum): 50 min (6 k-points) and 2.4 h (8 k-points) on 32 vCPUs.", "r²SCAN+U single point, out of memory, 4 runs (224 atoms, spin-polarised, cell with vacuum): from 14 s (6 k-points) to 2.0 min (30 k-points) on 32 vCPUs, summing to 4.5 min.", "HSE06 single point with band energies (28 atoms, 36 k-points, bands at 1 k-point, spin-polarised): 4.4 min on 16 vCPUs (AMD EPYC).", "Together these used 437 vCPU-hours.", "These runs were for 5 cuts of its faces together."]}}